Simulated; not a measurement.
{"material": "amorphous SiO₂/largely crystalline HfO₂ with an oxide layer of 75% La and 25% Mg", "family": "dipole layers between amorphous silica and largely crystalline hafnia", "design": {"dopant": "La", "codopant": "Mg", "share": 25}, "added_cations_1e14_per_cm2": {"La": 5.44, "Mg": 1.81}, "method": "Learned potentials made this structure. NEP89 quenched the two films, and PET-MAD relaxed them, and then, with every mass set to 25 u, melted the middle of the stack at 5000 K, held it at 3200 K for 4.5 ps, cooled it to 1400 K in 9 ps and then to 100 K, and relaxed it. r²SCAN at 500 eV (PAW, Γ point, dipole correction) then relaxed it for up to 12 steps, towards 0.12 eV/Å. Atoms tagged 0 stayed where the potentials put them, and those tagged 2 moved as one body. The undoped stacks' and crystalline oxides' values were calculated beforehand in the DFT code, with the same PAW files. A threshold shift is the vacuum step of a blank, which is the same stack with a layer of HfO₂, less this stack's.", "check_against_measurements": "This method missed its check: for six elements, differences between mean shifts were 0.32 V off, where 0.25 was allowed and predicting no change gives 0.44. That supports a large change's direction, and not its size. The other quantities are unchecked.", "limits": "There is no silicon channel, gate metal or fixed charge, and the layer was put at the interface by hand. The potentials have no explicit long-range electrostatics. PET-MAD's energies favour large dipoles more than r²SCAN's do, so it probably exaggerates differences between layers. The slab's free faces can set its gap. The melt's height is fixed by an assumed volume for each oxide, which the added thickness mostly repeats.", "note": "This is one small glass. Its step scatters from glass to glass by 0.6 to 1.2 V, depending on the layer, so only the mean of many is a prediction. A state's shares are as the DFT code divides it among the atoms, and another division would give other shares.", "zero_of_the_shifts": "The blank only adds HfO₂ to HfO₂, which should shift nothing, yet its vacuum step lies 0.26 ± 0.05 V from that of the stack with no layer, for an unknown cause. So the zero of these shifts is unsure by about that much, and those from the blank were mostly more negative than the measured ones.", "threshold_shift_of_all_cells_V": {"mean": -0.544, "standard_error": 0.069, "cells": 126, "mean_from_the_stack_with_no_layer": -0.279}, "r2SCAN": {"vacuum_step_hafnia_less_silica_eV": -1.344, "slab_gap_eV": 4.297, "highest_filled_state_shares": {"Si": 0.01, "O": 0.95, "Hf": 0.03, "La": 0.01, "Mg": 0.0}, "lowest_empty_state_shares": {"Si": 0.05, "O": 0.36, "Hf": 0.05, "La": 0.54, "Mg": 0.0}, "threshold_shift_V": -0.135, "largest_force_left_eV_per_angstrom": 0.079, "dopants": {"La": {"effective_coordination_number": 4.92, "oxygen_bond_angstrom": 2.405, "share_of_its_oxygens_on_Si": 0.58, "share_of_its_oxygens_on_Hf": 0.58}, "Mg": {"effective_coordination_number": 3.92, "oxygen_bond_angstrom": 1.948, "share_of_its_oxygens_on_Si": 0.38, "share_of_its_oxygens_on_Hf": 0.5}}, "Si_O_Si_bridges": 40, "oxygens_on_one_Si": 16, "O_O_bonds": 0}, "structure_from_the_learned_potentials": {"cell_angstrom": [10.5, 10.5, 29.0], "elements": "Si O Si O O O O O O Si O O Si O O O Si O O O Si O O O Si O O O O O Si O Si Si Si Si Si Si O O O O O Si Si O O O Si O O Si O Si Si O O Si O Si O O O O Si O O O O O Si O O Hf O O O O O O O O Hf Hf O Hf O O Hf O O O O O O O O O Hf Hf Hf Hf Hf Hf Hf O Hf O O O O O Hf Hf Hf Hf O O O Hf O O O Hf O O O Hf O O O O O Hf Hf O O O O Hf O Hf O O O O La O La Mg O O O O O La La O La O Mg O La", "tags": "0010100110000100011111110000010100001110001101101101011001100100011011102112212211121121212121122212121112211112112122112222112222121221121212211111111111111111111", "positions_angstrom": [[4.132, 8.754, 5.915], [2.688, 8.373, 5.213], [9.83, 6.805, 16.268], [7.721, 10.191, 6.276], [4.159, 6.115, 11.867], [3.812, 10.216, 6.523], [1.936, 1.716, 6.033], [4.852, 2.338, 10.282], [2.316, 2.922, 10.302], [5.612, 3.394, 6.627], [0.353, 2.418, 8.123], [10.269, 0.332, 6.629], [8.254, 7.881, 8.45], [7.51, 2.371, 10.238], [8.756, 3.938, 7.885], [3.432, 5.638, 8.333], [9.342, 2.672, 8.717], [0.878, 4.577, 11.767], [5.607, 8.361, 11.29], [9.564, 10.273, 14.865], [4.122, 7.703, 11.467], [6.524, 4.67, 10.482], [7.736, 6.718, 18.271], [3.422, 8.63, 12.567], [0.407, 1.832, 6.585], [3.043, 1.366, 8.303], [9.001, 9.326, 8.433], [4.945, 4.82, 6.204], [0.233, 7.231, 5.534], [0.8, 7.153, 15.498], [9.237, 6.753, 5.973], [3.244, 7.777, 10.067], [8.638, 3.799, 6.258], [2.546, 6.866, 8.958], [3.883, 5.871, 6.778], [1.753, 7.31, 6.06], [2.246, 6.308, 15.342], [9.964, 0.94, 15.884], [3.066, 0.486, 10.863], [9.83, 2.774, 5.758], [2.514, 5.866, 5.883], [5.71, 3.415, 8.231], [1.154, 5.98, 9.61], [0.084, 4.984, 10.404], [7.04, 8.724, 6.057], [8.024, 4.103, 12.65], [10.19, 7.383, 17.79], [8.46, 1.379, 8.239], [6.176, 3.189, 9.794], [8.581, 7.436, 15.504], [4.424, 7.41, 6.803], [3.689, 5.155, 13.086], [5.634, 8.903, 5.253], [7.732, 5.198, 11.493], [7.217, 8.029, 11.463], [9.16, 6.843, 7.596], [8.917, 5.226, 5.545], [3.366, 1.732, 9.881], [7.806, 7.704, 9.977], [3.354, 1.25, 6.734], [6.888, 8.104, 7.579], [3.403, 7.357, 15.733], [7.098, 3.296, 5.962], [4.581, 2.198, 6.223], [8.854, 0.055, 7.389], [1.001, 2.015, 12.524], [0.068, 1.614, 20.003], [1.863, 7.658, 7.68], [9.151, 5.662, 10.755], [7.235, 6.574, 12.227], [1.777, 3.229, 11.786], [8.114, 7.74, 5.31], [9.22, 1.529, 23.733], [6.948, 1.672, 18.155], [8.104, 5.046, 20.165], [6.411, 1.527, 23.783], [9.22, 5.032, 23.73], [8.455, 8.543, 20.113], [1.481, 3.278, 21.971], [3.976, 8.528, 23.734], [1.046, 0.865, 16.399], [0.117, 5.152, 19.566], [6.064, 3.113, 14.692], [0.015, 10.276, 23.359], [0.384, 10.012, 18.676], [4.198, 3.135, 19.621], [3.971, 1.534, 23.729], [5.578, 3.328, 18.126], [7.848, 1.529, 22.26], [4.477, 2.091, 15.088], [4.012, 6.777, 21.774], [3.02, 0.004, 18.049], [9.226, 8.53, 23.733], [7.943, 9.159, 12.349], [2.149, 4.903, 16.174], [3.968, 5.032, 23.734], [6.41, 5.027, 23.784], [4.005, 3.285, 21.774], [8.806, 3.507, 16.327], [5.265, 6.778, 23.36], [6.574, 5.038, 18.597], [2.599, 5.03, 22.258], [9.55, 3.341, 19.691], [9.272, 6.693, 19.566], [4.019, 6.763, 19.553], [6.731, 3.279, 21.97], [0.018, 6.778, 23.355], [9.879, 2.382, 15.01], [6.639, 1.764, 13.339], [5.34, 1.254, 19.43], [2.828, 8.512, 20.152], [9.257, 3.277, 21.776], [1.697, 4.763, 18.23], [1.438, 1.382, 18.516], [7.848, 5.029, 22.259], [9.204, 10.464, 19.599], [9.26, 10.277, 21.776], [1.161, 5.029, 23.781], [0.315, 3.183, 17.992], [4.082, 10.155, 19.694], [1.16, 1.528, 23.787], [6.417, 8.53, 23.785], [6.734, 10.278, 21.967], [5.26, 3.279, 23.357], [5.2, 6.311, 17.8], [5.292, 5.044, 20.066], [6.736, 6.78, 21.973], [5.268, 10.277, 23.358], [1.484, 10.279, 21.971], [4.01, 10.275, 21.776], [2.456, 6.671, 18.274], [9.26, 6.78, 21.773], [9.157, 1.341, 17.252], [2.603, 8.53, 22.26], [2.597, 1.529, 22.26], [2.818, 1.499, 20.16], [2.82, 4.829, 19.999], [1.487, 6.78, 21.965], [6.209, 8.908, 14.78], [0.011, 3.277, 23.36], [8.054, 1.701, 20.026], [7.852, 8.529, 22.261], [1.167, 8.527, 23.782], [7.169, 4.607, 15.741], [5.222, 8.509, 19.376], [2.748, 0.349, 14.02], [5.033, 10.41, 13.621], [7.059, 2.112, 16.142], [1.658, 10.121, 12.367], [6.985, 8.458, 18.702], [3.091, 3.654, 12.723], [2.82, 3.019, 18.094], [2.431, 5.888, 13.788], [9.827, 5.199, 16.408], [8.104, 3.52, 18.225], [2.283, 2.427, 15.019], [5.866, 6.759, 15.546], [7.533, 10.237, 18.35], [8.627, 2.032, 12.259], [4.924, 4.876, 14.106], [8.18, 8.982, 14.373], [9.941, 3.405, 10.097], [1.786, 8.692, 17.329]]}, "structure_after_r2SCAN": {"cell_angstrom": [10.5, 10.5, 29.0], "elements": "Si O Si O O O O O O Si O O Si O O O Si O O O Si O O O Si O O O O O Si O Si Si Si Si Si Si O O O O O Si Si O O O Si O O Si O Si Si O O Si O Si O O O O Si O O O O O Si O O Hf O O O O O O O O Hf Hf O Hf O O Hf O O O O O O O O O Hf Hf Hf Hf Hf Hf Hf O Hf O O O O O Hf Hf Hf Hf O O O Hf O O O Hf O O O Hf O O O O O Hf Hf O O O O Hf O Hf O O O O La O La Mg O O O O O La La O La O Mg O La", "tags": "0010100110000100011111110000010100001110001101101101011001100100011011102112212211121121212121122212121112211112112122112222112222121221121212211111111111111111111", "positions_angstrom": [[4.132, 8.754, 5.915], [2.688, 8.373, 5.213], [9.982, 7.139, 15.844], [7.721, 10.191, 6.276], [4.296, 6.182, 11.527], [3.812, 10.216, 6.523], [1.936, 1.716, 6.033], [5.041, 2.267, 10.269], [2.488, 2.969, 10.212], [5.612, 3.394, 6.627], [0.353, 2.418, 8.123], [10.269, 0.332, 6.629], [8.254, 7.881, 8.45], [7.756, 2.567, 10.092], [8.756, 3.938, 7.885], [3.432, 5.638, 8.333], [9.342, 2.672, 8.717], [0.944, 4.56, 11.76], [5.676, 8.479, 11.074], [9.714, 10.624, 14.356], [4.197, 7.799, 11.273], [6.534, 4.698, 10.502], [7.87, 6.975, 17.76], [3.545, 8.649, 12.448], [0.407, 1.832, 6.585], [3.043, 1.366, 8.303], [9.001, 9.326, 8.433], [4.945, 4.82, 6.204], [0.233, 7.231, 5.534], [0.94, 7.442, 15.032], [9.237, 6.753, 5.973], [3.27, 7.902, 9.925], [8.638, 3.799, 6.258], [2.546, 6.866, 8.958], [3.883, 5.871, 6.778], [1.753, 7.31, 6.06], [2.369, 6.56, 14.908], [10.088, 1.226, 15.479], [3.252, 0.52, 10.887], [9.83, 2.774, 5.758], [2.514, 5.866, 5.883], [5.71, 3.415, 8.231], [1.168, 6.044, 9.661], [0.118, 5.007, 10.432], [7.04, 8.724, 6.057], [7.884, 4.195, 12.737], [10.325, 7.751, 17.342], [8.46, 1.379, 8.239], [6.296, 3.222, 9.754], [8.742, 7.756, 15.071], [4.424, 7.41, 6.803], [3.821, 5.28, 12.785], [5.634, 8.903, 5.253], [7.705, 5.268, 11.526], [7.252, 8.096, 11.36], [9.16, 6.843, 7.596], [8.917, 5.226, 5.545], [3.505, 1.73, 9.857], [7.868, 7.584, 9.949], [3.354, 1.25, 6.734], [6.888, 8.104, 7.579], [3.521, 7.593, 15.317], [7.098, 3.296, 5.962], [4.581, 2.198, 6.223], [8.854, 0.055, 7.389], [1.168, 2.026, 12.396], [0.148, 1.887, 19.555], [1.863, 7.658, 7.68], [9.188, 5.634, 10.892], [7.199, 6.68, 12.212], [1.913, 3.264, 11.679], [8.114, 7.74, 5.31], [9.319, 1.805, 23.232], [7.052, 1.93, 17.69], [8.192, 5.331, 19.669], [6.51, 1.803, 23.282], [9.32, 5.308, 23.23], [8.536, 8.821, 19.608], [1.58, 3.554, 21.47], [4.075, 8.804, 23.233], [1.147, 1.094, 15.989], [0.203, 5.432, 19.075], [6.396, 3.36, 14.205], [0.114, 10.552, 22.859], [0.545, 10.266, 18.283], [4.297, 3.408, 19.108], [4.07, 1.81, 23.228], [5.67, 3.583, 17.608], [7.947, 1.805, 21.759], [4.806, 2.261, 14.516], [4.111, 7.053, 21.273], [3.172, 0.323, 17.556], [9.326, 8.806, 23.232], [8.033, 9.269, 12.091], [2.261, 5.155, 15.729], [4.067, 5.308, 23.234], [6.509, 5.303, 23.283], [4.105, 3.561, 21.273], [8.984, 3.858, 15.955], [5.364, 7.054, 22.859], [6.681, 5.301, 18.073], [2.699, 5.306, 21.757], [9.648, 3.62, 19.232], [9.373, 6.982, 19.073], [4.135, 7.033, 19.056], [6.83, 3.555, 21.469], [0.117, 7.054, 22.854], [9.967, 2.667, 14.634], [6.977, 1.769, 13.041], [5.438, 1.551, 18.977], [2.929, 8.803, 19.636], [9.356, 3.553, 21.275], [1.773, 5.038, 17.753], [1.512, 1.63, 18.093], [7.947, 5.305, 21.758], [9.299, 10.727, 19.07], [9.359, 10.553, 21.275], [1.26, 5.305, 23.28], [0.389, 3.439, 17.513], [4.214, 10.433, 19.21], [1.26, 1.804, 23.286], [6.516, 8.806, 23.284], [6.833, 10.554, 21.467], [5.36, 3.555, 22.857], [5.328, 6.634, 17.344], [5.384, 5.298, 19.544], [6.835, 7.056, 21.472], [5.367, 10.553, 22.857], [1.583, 10.555, 21.47], [4.11, 10.551, 21.276], [2.561, 6.922, 17.808], [9.36, 7.056, 21.272], [9.306, 1.492, 16.894], [2.702, 8.806, 21.759], [2.696, 1.805, 21.76], [2.913, 1.784, 19.671], [2.907, 5.068, 19.499], [1.586, 7.056, 21.465], [6.311, 9.199, 14.428], [0.11, 3.553, 22.859], [8.148, 1.956, 19.537], [7.952, 8.805, 21.76], [1.267, 8.803, 23.282], [7.306, 4.928, 15.458], [5.329, 8.785, 18.912], [2.953, 0.409, 13.968], [5.168, 10.668, 13.126], [7.307, 2.416, 15.703], [1.744, 10.124, 12.433], [7.068, 8.7, 18.176], [3.235, 3.753, 12.555], [2.911, 3.266, 17.556], [2.559, 6.097, 13.374], [10.012, 5.54, 16.054], [8.21, 3.767, 17.793], [2.694, 2.595, 14.906], [5.984, 7.035, 15.067], [7.566, 10.492, 17.857], [8.984, 2.144, 12.2], [5.059, 5.05, 13.799], [8.254, 9.333, 14.065], [10.072, 3.464, 10.049], [1.98, 8.983, 16.87]]}, "run_times": ["melt and quench of 2 cells with the learned potential PET-MAD, 64 runs (163 atoms): 2,056 to 5,463 s each on 4 vCPUs (AMD EPYC, Intel Xeon).", "r²SCAN relaxation, 126 runs (163 atoms): 130 to 1,142 s each on 16 vCPUs (AMD EPYC, Intel Xeon).", "HSE06 single point, 4 runs (163 atoms): 418 to 1,018 s each on 16 vCPUs (AMD EPYC, Intel Xeon)."]}